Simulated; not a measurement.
{"material": "amorphous Ga₀.₅Si₀.₅O₁.₀₇N₀.₄₆ on monolayer MoS₂", "family": "amorphous insulators on monolayer channels", "design": {"channel": "MoS2", "host": "Si", "guest": "Ga", "share": 0.5, "nitrogen": 0.3}, "what": "one periodic stack of amorphous Ga₀.₅Si₀.₅O₁.₀₇N₀.₄₆ and monolayer MoS₂, with two interfaces", "formula": "Ga27Mo12H8N25O61S24Si27", "method": "A stack is periodic, with one perfect trigonal prismatic sheet of 12 formula units between the two faces of a film of the insulator. The film was melted and quenched alone by the learned potential PET-MAD, with every mass set to 25 u, and four hydrogens on each face, which extra anions balance (two H₂O in an oxide). Restraints kept it within 21 Å, the anions apart, and each hydrogen on an anion near its face. That potential, with D3's dispersion, laid the sheet on the film and set the stack's height. Then r²SCAN+rVV10 relaxed its atoms for up to about eight steps at Γ, and r²SCAN at one other k-point lined up the sheet and the film's middle by the potentials at their atoms. The insulator's edges are medians over 6 cells of the glass alone, which PET-MAD quenched and r²SCAN relaxed. They are from PBE0 with 1/ε∞ of exact exchange, in one snapshot of PET-MAD's zero-point and 300 K vibrations. The sheet is cut from the 2H crystal, as r²SCAN+rVV10 relaxes that. Its edges are the free sheet's in HSE06, each moved as spin–orbit coupling moves r²SCAN's. The code is our DFT code, but for the crystal, the spin–orbit shifts and the glass's ε∞, which are VASP's.", "check_against_measurements": {"summary": "This method failed its check, against 20 barriers for holes by photoemission on MoS₂ and WS₂ of one or more layers. A change of insulator was 1.31 eV off (root mean square), where 0.5 was allowed and predicting no change gives 1.28. The values were 1.0 eV off, and the worst, one each of TiO₂ and ZnO, 2.5 eV. Three changes of channel on silica were 0.95 eV off, against 0.57. Six conduction edges by internal photoemission were from 0.4 eV too low to 1.4 eV too high. These figures are from before hydrogen was tethered to the anions in the melt. The channel's gap, which the barrier for electrons subtracts, is unchecked, as are the density, the permittivity and the bonds.", "properties": {}}, "caveats": ["The barriers rest on the dipoles of the film's faces, which the potential and the assumed amount of hydrogen set, and the standard errors leave that out. The potential feels no long-range field, and nothing keeps a film unpolarised. So a stack's barriers are for the film's middle, between faces whose own can differ by 2 eV. An insulator that is grown on a sheet may meet it quite differently, and its screening of the sheet's gap isn't included.", "A stack has a gap if r²SCAN gives it over 0.3 eV at its one k-point. The others are averaged in, and the mean is unsound if they are the majority.", "By our own rule, a cell is partly crystallised if its cations' strongest Bragg peak is over half a perfect crystal's. Glassy ones have 0.15 to 0.4 of it, and some lie between.", "The hybrid's gaps of these glasses can miss those of real films by about 2 eV either way. Silica's is 9.9 eV against a measured 8.9 (Afanas'ev and Stesmans, 2000).", "The quick quench leaves defects in some films, such as molecules of water, or silicon with under four anions."], "against_photoemission": "This very pair wasn't compared. In the check's SiO₂ on monolayer MoS₂, the insulator's conduction edge over the channel's valence edge is 1.41 eV above one group's measured value. In the check's SiO₂ on multilayer MoS₂, the insulator's conduction edge over the channel's valence edge is 0.97 eV above one group's measured value. Nitrogen moves the valence edge, and this design may miss by another amount.", "this_stack": {"electron_barrier_ev": 1.595, "hole_barrier_ev": 1.606, "r2scan_gap_at_one_k_point_ev": 1.376}, "mean_of_all_stacks": {"electron_barrier_ev": 1.53, "hole_barrier_ev": 1.676, "percent_with_a_gap": 81.25}, "partly_crystallised": false, "strongest_bragg_peak_of_the_cations": 0.173, "closest_pair_across_without_hydrogen": {"atoms": "S–Ga", "angstrom": 2.56}, "hydrogens_on_no_anion": 0, "oxygens_with_two_or_more_hydrogens": 0, "silicons_with_under_four_anions": 0, "quench_ps": 14.4, "structure_from_learned_potential": {"lattice_angstrom": [[11.0, 0.0, 0.0], [-5.5, 9.526, 0.0], [0.0, 0.0, 26.765]], "sites_fractional": [["Mo", 0.1666, 0.6643, 0.0515], ["S", 0.832, 0.3291, 0.9928], ["S", 0.8348, 0.3328, 0.1092], ["Mo", 0.3322, 0.9965, 0.0517], ["S", 0.0006, 0.6631, 0.9926], ["S", 0.9983, 0.6643, 0.1087], ["Mo", 0.1661, 0.1634, 0.0495], ["S", 0.8325, 0.8316, 0.9919], ["S", 0.8327, 0.8302, 0.1082], ["Mo", 0.3332, 0.498, 0.0508], ["S", 0.9986, 0.1638, 0.9917], ["S", 0.0013, 0.1644, 0.1073], ["Mo", 0.4992, 0.8322, 0.0527], ["S", 0.1672, 0.4986, 0.9927], ["S", 0.1667, 0.4965, 0.109], ["Mo", 0.4986, 0.3293, 0.0502], ["S", 0.1669, 0.9958, 0.9921], ["S", 0.1626, 0.9955, 0.1081], ["Mo", 0.6662, 0.6645, 0.0498], ["S", 0.3334, 0.3324, 0.992], ["S", 0.3322, 0.3304, 0.108], ["Mo", 0.8328, 0.9976, 0.0507], ["S", 0.4986, 0.668, 0.9938], ["S", 0.5006, 0.6635, 0.1091], ["Mo", 0.6664, 0.1652, 0.0521], ["S", 0.334, 0.8319, 0.9943], ["S", 0.3319, 0.8308, 0.1106], ["Mo", 0.8345, 0.4969, 0.0503], ["S", 0.4993, 0.1613, 0.9935], ["S", 0.4987, 0.1653, 0.1097], ["Mo", 0.9986, 0.8295, 0.0499], ["S", 0.6671, 0.4945, 0.9919], ["S", 0.6667, 0.4977, 0.1079], ["Mo", 1.0, 0.331, 0.0503], ["S", 0.6648, 0.9994, 0.9949], ["S", 0.6681, 0.9996, 0.11], ["Ga", 0.6994, 0.0744, 0.4748], ["Ga", 0.898, 0.9272, 0.815], ["O", 0.9851, 0.1705, 0.2113], ["O", 0.9416, 0.5337, 0.4523], ["Si", 0.2901, 0.2148, 0.2557], ["Ga", 0.3999, 0.2775, 0.8322], ["Si", 0.4349, 0.6781, 0.6725], ["O", 0.3874, 0.9702, 0.3541], ["Ga", 0.6566, 0.4363, 0.7578], ["O", 0.1121, 0.2306, 0.7117], ["Ga", 0.8451, 0.7505, 0.7155], ["Si", 0.4047, 0.2516, 0.6091], ["O", 0.4413, 0.2926, 0.4784], ["N", 0.5029, 0.4325, 0.6131], ["N", 0.4216, 0.3807, 0.2425], ["O", 0.3052, 0.2233, 0.5587], ["O", 0.1742, 0.2129, 0.2947], ["O", 0.4231, 0.8576, 0.2556], ["Si", 0.1292, 0.4888, 0.7879], ["N", 0.6208, 0.9006, 0.8801], ["N", 0.9358, 0.4067, 0.5526], ["O", 0.1295, 0.4305, 0.3999], ["Ga", 0.5432, 0.8104, 0.3965], ["Si", 0.1553, 0.8726, 0.6899], ["O", 0.1976, 0.6555, 0.7997], ["Si", 0.2742, 0.9933, 0.3209], ["O", 0.7498, 0.4462, 0.6009], ["O", 0.1995, 0.8581, 0.2852], ["Si", 0.5874, 0.9238, 0.2748], ["O", 0.8744, 0.2783, 0.357], ["N", 0.7551, 0.958, 0.5086], ["O", 0.5558, 0.5651, 0.8942], ["O", 0.2123, 0.3293, 0.4832], ["Ga", 0.3541, 0.8227, 0.4895], ["O", 0.244, 0.6354, 0.499], ["Si", 0.9848, 0.2749, 0.3948], ["N", 0.5173, 0.936, 0.4415], ["Ga", 0.5056, 0.4929, 0.2959], ["O", 0.984, 0.4064, 0.8196], ["O", 0.9426, 0.3726, 0.2669], ["Si", 0.4116, 0.5119, 0.5908], ["Si", 0.8316, 0.5805, 0.4331], ["Ga", 0.2592, 0.3646, 0.6767], ["Ga", 0.6293, 0.8592, 0.7539], ["O", 0.5244, 0.6858, 0.7944], ["N", 0.6775, 0.2415, 0.4977], ["N", 0.9093, 0.2259, 0.4535], ["O", 0.0337, 0.5119, 0.6373], ["O", 0.0736, 0.7105, 0.8723], ["O", 0.9718, 0.1734, 0.5598], ["O", 0.5202, 0.1774, 0.414], ["Si", 0.7986, 0.269, 0.3026], ["O", 0.3557, 0.1299, 0.2852], ["O", 0.2619, 0.9193, 0.6431], ["O", 0.7264, 0.3683, 0.3139], ["O", 0.7217, 0.3266, 0.7828], ["Ga", 0.1427, 0.9868, 0.4279], ["O", 0.3879, 0.4711, 0.3436], ["Si", 0.428, 0.0096, 0.4119], ["O", 0.5555, 0.8258, 0.6934], ["N", 0.1948, 0.6123, 0.3073], ["O", 0.5074, 0.1841, 0.6018], ["O", 0.8498, 0.9173, 0.5974], ["O", 0.8582, 0.6127, 0.3735], ["O", 0.2896, 0.683, 0.67], ["Si", 0.1268, 0.5929, 0.6858], ["Ga", 0.1399, 0.0887, 0.699], ["N", 0.1607, 0.0137, 0.3597], ["Ga", 0.1897, 0.8556, 0.5806], ["Ga", 0.2781, 0.5468, 0.35], ["N", 0.9955, 0.7545, 0.5825], ["Si", 0.1984, 0.9805, 0.7972], ["O", 0.2327, 0.126, 0.8231], ["O", 0.096, 0.477, 0.7283], ["O", 0.8056, 0.8721, 0.7525], ["O", 0.2995, 0.2073, 0.6568], ["N", 0.769, 0.6722, 0.6514], ["Ga", 0.8475, 0.0443, 0.2514], ["O", 0.649, 0.0042, 0.7895], ["O", 0.6748, 0.4435, 0.4362], ["Ga", 0.5043, 0.0122, 0.5899], ["N", 0.4886, 0.4193, 0.7867], ["Ga", 0.8332, 0.8667, 0.4675], ["Ga", 0.0673, 0.3765, 0.5867], ["Ga", 0.8879, 0.6657, 0.8328], ["Si", 0.8007, 0.5409, 0.3191], ["N", 0.3545, 0.903, 0.5499], ["N", 0.5793, 0.8275, 0.3276], ["O", 0.6415, 0.4093, 0.6915], ["O", 0.8198, 0.6219, 0.7655], ["Ga", 0.9422, 0.5629, 0.5872], ["Ga", 0.2493, 0.5151, 0.4557], ["Si", 0.07, 0.0899, 0.3334], ["O", 0.0859, 0.708, 0.7054], ["N", 0.2396, 0.4182, 0.6104], ["Si", 0.5808, 0.2909, 0.4592], ["O", 0.7946, 0.7629, 0.8535], ["N", 0.8075, 0.487, 0.8661], ["N", 0.2217, 0.9952, 0.7354], ["Si", 0.259, 0.7563, 0.2669], ["O", 0.2589, 0.4575, 0.7982], ["Ga", 0.7281, 0.2726, 0.5716], ["Si", 0.6642, 0.4958, 0.6415], ["O", 0.7266, 0.8367, 0.4077], ["Si", 0.7281, 0.0495, 0.843], ["O", 0.7515, 0.202, 0.8617], ["O", 0.6937, 0.5984, 0.304], ["O", 0.2087, 0.1338, 0.2054], ["O", 0.2847, 0.915, 0.825], ["N", 0.6782, 0.8941, 0.2288], ["O", 0.3353, 0.7507, 0.8858], ["O", 0.1423, 0.6503, 0.224], ["Ga", 0.642, 0.4434, 0.8984], ["O", 0.4809, 0.6686, 0.6144], ["O", 0.8859, 0.0693, 0.8401], ["O", 0.3758, 0.6454, 0.4096], ["N", 0.6995, 0.0872, 0.5898], ["N", 0.7098, 0.1047, 0.281], ["N", 0.9181, 0.9767, 0.3047], ["Si", 0.3482, 0.3339, 0.5125], ["Ga", 0.6131, 0.7321, 0.8593], ["N", 0.0293, 0.0027, 0.4729], ["O", 0.4799, 0.2826, 0.8906], ["Si", 0.8112, 0.0256, 0.5672], ["N", 0.011, 0.8955, 0.6735], ["Si", 0.2315, 0.7601, 0.8461], ["Ga", 0.0204, 0.1609, 0.4906], ["O", 0.0386, 0.1683, 0.3794], ["O", 0.2813, 0.9387, 0.4452], ["O", 0.9361, 0.6006, 0.2832], ["O", 0.0291, 0.8702, 0.8094], ["Si", 0.0435, 0.5431, 0.2701], ["Si", 0.9034, 0.8129, 0.6202], ["O", 0.8394, 0.7044, 0.4662], ["Si", 0.8153, 0.3537, 0.8319], ["Ga", 0.7592, 0.8518, 0.3376], ["O", 0.4252, 0.4998, 0.5297], ["Ga", 0.8878, 0.3723, 0.4844], ["Si", 0.4168, 0.5204, 0.7711], ["N", 0.4023, 0.5342, 0.7081], ["H", 0.0104, 0.2635, 0.2227], ["H", 0.4799, 0.3909, 0.212], ["H", 0.664, 0.7982, 0.2208], ["H", 0.1234, 0.1418, 0.2019], ["H", 0.469, 0.523, 0.9129], ["H", 0.0366, 0.6332, 0.8959], ["H", 0.4381, 0.8228, 0.8845], ["H", 0.6518, 0.9161, 0.9165]]}, "structure_after_r2scan": {"lattice_angstrom": [[11.0, 0.0, 0.0], [-5.5, 9.526, 0.0], [0.0, 0.0, 26.765]], "sites_fractional": [["Mo", 0.1703, 0.6655, 0.0516], ["S", 0.8362, 0.3301, 0.9925], ["S", 0.839, 0.3339, 0.1098], ["Mo", 0.3361, 0.9983, 0.0516], ["S", 0.005, 0.6646, 0.9923], ["S", 0.0022, 0.6654, 0.1091], ["Mo", 0.1701, 0.1648, 0.0493], ["S", 0.8361, 0.8331, 0.9915], ["S", 0.836, 0.8308, 0.1087], ["Mo", 0.3367, 0.499, 0.0508], ["S", 0.0022, 0.1649, 0.9915], ["S", 0.0055, 0.1651, 0.1075], ["Mo", 0.5033, 0.8335, 0.0527], ["S", 0.1702, 0.4996, 0.9925], ["S", 0.17, 0.4976, 0.1095], ["Mo", 0.5019, 0.3304, 0.0499], ["S", 0.171, 0.9973, 0.9916], ["S", 0.167, 0.9972, 0.1083], ["Mo", 0.6697, 0.6659, 0.0497], ["S", 0.3366, 0.3333, 0.9915], ["S", 0.3358, 0.3308, 0.1083], ["Mo", 0.8369, 0.9989, 0.0508], ["S", 0.5019, 0.6695, 0.9934], ["S", 0.5044, 0.6645, 0.1096], ["Mo", 0.6703, 0.1668, 0.0521], ["S", 0.3375, 0.8331, 0.9942], ["S", 0.3354, 0.8321, 0.1108], ["Mo", 0.838, 0.4979, 0.0503], ["S", 0.503, 0.1625, 0.9931], ["S", 0.5021, 0.1667, 0.11], ["Mo", 0.0024, 0.8311, 0.0498], ["S", 0.6707, 0.4959, 0.9914], ["S", 0.6696, 0.4984, 0.1078], ["Mo", 0.0037, 0.3317, 0.0505], ["S", 0.6691, 0.0008, 0.9946], ["S", 0.6723, 0.0008, 0.1106], ["Ga", 0.6952, 0.0713, 0.475], ["Ga", 0.9011, 0.9292, 0.8144], ["O", 0.9772, 0.1699, 0.2113], ["O", 0.9384, 0.5315, 0.4533], ["Si", 0.2857, 0.2162, 0.2565], ["Ga", 0.4041, 0.2798, 0.8318], ["Si", 0.4366, 0.6785, 0.6722], ["O", 0.3846, 0.9697, 0.3538], ["Ga", 0.6598, 0.4384, 0.7573], ["O", 0.1124, 0.23, 0.7121], ["Ga", 0.8467, 0.7518, 0.7147], ["Si", 0.4044, 0.2511, 0.6092], ["O", 0.4358, 0.2892, 0.4783], ["N", 0.5031, 0.4321, 0.6124], ["N", 0.4171, 0.3839, 0.2444], ["O", 0.3028, 0.2217, 0.5593], ["O", 0.1678, 0.2108, 0.2952], ["O", 0.4176, 0.8534, 0.2561], ["Si", 0.1337, 0.4908, 0.7874], ["N", 0.6266, 0.904, 0.8794], ["N", 0.9348, 0.4049, 0.5524], ["O", 0.1245, 0.4273, 0.4012], ["Ga", 0.5406, 0.8082, 0.3959], ["Si", 0.1561, 0.8725, 0.6896], ["O", 0.2037, 0.658, 0.7988], ["Si", 0.271, 0.993, 0.3209], ["O", 0.7505, 0.4458, 0.601], ["O", 0.1957, 0.8581, 0.285], ["Si", 0.5825, 0.9196, 0.2751], ["O", 0.8703, 0.2775, 0.3575], ["N", 0.7524, 0.9561, 0.509], ["O", 0.5608, 0.5703, 0.8946], ["O", 0.2076, 0.3273, 0.4844], ["Ga", 0.3516, 0.8208, 0.4888], ["O", 0.2409, 0.6339, 0.4999], ["Si", 0.9799, 0.2719, 0.3953], ["N", 0.515, 0.9346, 0.4409], ["Ga", 0.4999, 0.4956, 0.2982], ["O", 0.9886, 0.4099, 0.8193], ["O", 0.9364, 0.3709, 0.2674], ["Si", 0.4102, 0.5106, 0.5908], ["Si", 0.829, 0.5785, 0.434], ["Ga", 0.2588, 0.3653, 0.677], ["Ga", 0.6328, 0.8623, 0.7529], ["O", 0.5269, 0.6885, 0.7938], ["N", 0.6747, 0.2401, 0.4982], ["N", 0.9043, 0.2221, 0.4536], ["O", 0.0348, 0.5126, 0.6371], ["O", 0.0787, 0.7104, 0.8714], ["O", 0.9697, 0.1725, 0.5598], ["O", 0.5174, 0.1761, 0.4143], ["Si", 0.793, 0.2666, 0.3033], ["O", 0.3512, 0.13, 0.2852], ["O", 0.2621, 0.9194, 0.6425], ["O", 0.7205, 0.3662, 0.3147], ["O", 0.7256, 0.3295, 0.7826], ["Ga", 0.1406, 0.9859, 0.4283], ["O", 0.3794, 0.4675, 0.3455], ["Si", 0.4254, 0.008, 0.4117], ["O", 0.5576, 0.8268, 0.6928], ["N", 0.188, 0.6114, 0.3089], ["O", 0.5066, 0.1833, 0.6019], ["O", 0.851, 0.9172, 0.5972], ["O", 0.8557, 0.6089, 0.3744], ["O", 0.2917, 0.6842, 0.6696], ["Si", 0.129, 0.5938, 0.6852], ["Ga", 0.1406, 0.0885, 0.6986], ["N", 0.1582, 0.0134, 0.3601], ["Ga", 0.1905, 0.8547, 0.58], ["Ga", 0.2718, 0.5461, 0.3516], ["N", 0.9965, 0.7535, 0.5824], ["Si", 0.2015, 0.9821, 0.797], ["O", 0.2371, 0.1284, 0.8228], ["O", 0.0999, 0.4783, 0.7279], ["O", 0.8082, 0.8735, 0.7521], ["O", 0.3006, 0.2082, 0.6573], ["N", 0.7697, 0.672, 0.6509], ["Ga", 0.8436, 0.042, 0.2524], ["O", 0.6521, 0.0069, 0.7889], ["O", 0.671, 0.443, 0.4379], ["Ga", 0.5036, 0.0117, 0.5898], ["N", 0.4945, 0.4243, 0.7874], ["Ga", 0.83, 0.8658, 0.4672], ["Ga", 0.066, 0.3745, 0.5864], ["Ga", 0.8913, 0.6686, 0.8315], ["Si", 0.7955, 0.5388, 0.3202], ["N", 0.355, 0.9029, 0.5492], ["N", 0.5743, 0.8188, 0.3268], ["O", 0.6407, 0.4091, 0.6913], ["O", 0.8231, 0.6238, 0.7647], ["Ga", 0.9426, 0.562, 0.5866], ["Ga", 0.246, 0.5133, 0.4566], ["Si", 0.064, 0.0859, 0.3335], ["O", 0.088, 0.7084, 0.7053], ["N", 0.2388, 0.4182, 0.6107], ["Si", 0.5769, 0.2887, 0.4599], ["O", 0.797, 0.7643, 0.8526], ["N", 0.8127, 0.4909, 0.8658], ["N", 0.2219, 0.9949, 0.7352], ["Si", 0.2535, 0.7541, 0.2679], ["O", 0.2623, 0.4583, 0.7982], ["Ga", 0.7277, 0.2717, 0.572], ["Si", 0.6645, 0.4955, 0.641], ["O", 0.7233, 0.833, 0.4073], ["Si", 0.7327, 0.0531, 0.842], ["O", 0.7562, 0.2051, 0.8611], ["O", 0.6894, 0.5998, 0.3067], ["O", 0.2057, 0.1384, 0.2054], ["O", 0.2879, 0.9167, 0.8247], ["N", 0.674, 0.8927, 0.2285], ["O", 0.3417, 0.7528, 0.8847], ["O", 0.1368, 0.6472, 0.2251], ["Ga", 0.6464, 0.4486, 0.8973], ["O", 0.4809, 0.6676, 0.6141], ["O", 0.8907, 0.0732, 0.8387], ["O", 0.372, 0.6449, 0.4108], ["N", 0.6982, 0.0861, 0.5899], ["N", 0.7046, 0.1014, 0.2817], ["N", 0.9134, 0.971, 0.3045], ["Si", 0.344, 0.3311, 0.5128], ["Ga", 0.6162, 0.7346, 0.8581], ["N", 0.026, 0.0015, 0.473], ["O", 0.4846, 0.2872, 0.8904], ["Si", 0.8092, 0.0242, 0.5675], ["N", 0.0116, 0.8952, 0.673], ["Si", 0.2367, 0.7618, 0.8455], ["Ga", 0.0163, 0.1586, 0.4906], ["O", 0.0318, 0.1644, 0.3794], ["O", 0.2786, 0.9359, 0.4451], ["O", 0.9291, 0.5985, 0.2834], ["O", 0.0324, 0.8725, 0.8097], ["Si", 0.0375, 0.5414, 0.2713], ["Si", 0.9042, 0.8122, 0.6195], ["O", 0.8389, 0.7046, 0.4663], ["Si", 0.8198, 0.3569, 0.8316], ["Ga", 0.7543, 0.8408, 0.3367], ["O", 0.4223, 0.4975, 0.5296], ["Ga", 0.8833, 0.3687, 0.4845], ["Si", 0.4204, 0.5226, 0.7709], ["N", 0.4041, 0.5351, 0.708], ["H", 0.0007, 0.2622, 0.2231], ["H", 0.4768, 0.3945, 0.2142], ["H", 0.6595, 0.7965, 0.2206], ["H", 0.1199, 0.1457, 0.2024], ["H", 0.4691, 0.5222, 0.91], ["H", 0.0371, 0.6279, 0.8928], ["H", 0.4444, 0.8254, 0.8837], ["H", 0.6591, 0.9193, 0.9157]]}, "definitions": "The barrier for holes is the channel's valence edge less the insulator's, and that for electrons is the insulator's conduction edge less the channel's. By our own rule, the glass's valence edge passes over one filled level for every 20 anions, which in oxides usually puts it 0.2 to 0.7 eV under the highest, and with nitrogen can put it further. Its conduction edge passes over up to as many empty levels that are spread over fewer than ten atoms.", "run_times": ["r²SCAN and HSE06 on the channel in our DFT code, 2 runs (3 to 12 atoms): 8 to 30 s each on 16 vCPUs (AMD EPYC, Intel Xeon).", "melt, quench and vibrations of the glass with PET-MAD, 6 runs (126 atoms): 2,041 to 3,072 s each on 4 vCPUs (AMD EPYC).", "r²SCAN relaxation of the glass in our DFT code, 6 runs (126 atoms): 145 to 223 s each on 16 vCPUs (AMD EPYC).", "levels of the glass in our DFT code, once with HSE06 and twice with dielectric-dependent PBE0, 6 runs (126 atoms): 369 to 1,123 s each on 16 vCPUs (AMD EPYC, Intel Xeon).", "melt and quench of the film with PET-MAD, 16 runs (148 atoms): 1,185 to 3,159 s each on 4 vCPUs (AMD EPYC, Intel Xeon).", "relaxation of the sheet on the film with PET-MAD and D3, 16 runs (184 atoms): 229 to 668 s each on 4 vCPUs (AMD EPYC, Intel Xeon).", "r²SCAN+rVV10 relaxation of the stack in our DFT code, 16 runs (184 atoms): 61 to 153 s each on 16 vCPUs (AMD EPYC)."]}